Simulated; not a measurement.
{"formula": "Zr2CoAs", "space_group": "P2_1/m", "property": "orbital make-up of the electronic states", "method": {"name": "r²SCAN, with Löwdin's projections of the states", "program": "our DFT code", "known_error": "In our tests on 61 crystals, our DFT code and VASP agreed within 0.05 eV on a centre and 1 point on a share nine times in ten, but another choice of orbitals often changes a share by 10 to 60% of itself, and typically moves a centre by 0.1 eV, or by 0.3 for an early metal's d and 0.7 for a metal's p."}, "notes": ["Our DFT code projects the states on free atoms' orbitals, made orthogonal by Löwdin's method, and our own script averages over energy, so counts and shares are approximate.", "A shell's centre is the mean energy of the middle 80% of its filled states, over all its element's atoms, and its marks are the means around their 10% and 90% points. Its count includes its share of the bonds, so a formally empty shell has one too.", "Energies are from the Fermi level, and states are counted down to −12 eV, or −17 for Zr 4d, As 4s and As 4p. A shell may have gaps between its marks, so its centre is a mean and needn't be a level. Weight in a distant band can pull a mark far out, and the centre too.", "Densities of states are of both spins, and are converged to about 5%, except beside narrow peaks and in dips. Those at the Fermi level are averaged over about 0.1 eV, so beside a steep edge they take in its tail.", "The rest of the states lies in shells that aren't named, such as most elements' outer s, or in no orbital, as between the atoms. Most metals' empty p shells aren't projected on, so their neighbours' counts and shares take in part of that weight.", "The remaining notes are on the crystal's structure and ground state.", "r²SCAN puts the magnetic metals Cr, Fe and Co too low in energy beside many of their compounds, so one that has been made can seem unstable, most of all where that element is among its competing phases.", "r²SCAN can give a metal moments that are too large, or that the real one lacks, and can choose the wrong order."], "structure": {"cell": {"a": 5.346, "b": 3.709, "c": 7.59, "beta": 109.58}, "sites": [["Zr", "2e", 0.1948, 0.25, 0.415], ["Zr", "2e", 0.7332, 0.25, 0.9397], ["Co", "2e", 0.1271, 0.25, 0.7906], ["As", "2e", 0.6313, 0.25, 0.2902]], "relaxed_in": "r²SCAN", "starting_structure": "a calculated one, made by putting other elements into a structure from the Materials Project or the Crystallography Open Database and relaxing it with the learned potential PET-OMat"}, "values": {"filled_shells": {"Zr 4d": {"electrons_per_atom": 3.1, "centre_eV": -2.08, "lower_mark_eV": -5.4, "upper_mark_eV": -0.4}, "Co 3d": {"electrons_per_atom": 7.8, "centre_eV": -2.01, "lower_mark_eV": -3.4, "upper_mark_eV": -0.8}, "As 4s": {"electrons_per_atom": 1.5, "centre_eV": -11.96, "lower_mark_eV": -12.4, "upper_mark_eV": -8.7}, "As 4p": {"electrons_per_atom": 3.8, "centre_eV": -4.08, "lower_mark_eV": -5.7, "upper_mark_eV": -1.3}}, "states_at_the_fermi_level_per_eV_per_atom": 0.59, "mean_states_per_eV_per_atom_in_ranges_from_the_fermi_level": {"−1.5 to 0 eV": 0.97, "−0.3 to 0 eV": 0.71, "0 to 0.3 eV": 0.54, "0 to 1.5 eV": 0.62}, "shares_at_the_fermi_level_percent": {"Zr 4d": 57, "Co 3d": 27, "As 4p": 5, "the rest": 10}, "states_at_the_fermi_level_per_eV_per_atom_of_its_element": {"Zr 4d": 0.68, "Co 3d": 0.63, "As 4s": 0.01, "As 4p": 0.12}}, "ground_state": {"method": "r²SCAN", "program": "our DFT code", "energy_above_hull_meV_per_atom": 22, "magnetic_order": "antiferromagnetic"}, "notes_on_the_results": {"notes": ["Within 1.5 eV of the Fermi level the density of states, per eV and atom and averaged over about 0.1 eV, is highest (1.55) at the lower end of that range. Within 1.5 eV of the Fermi level it is lowest (0.51) at +0.40 eV."]}, "run_times": {"this_property": ["Our DFT code, r²SCAN single point with density of states (16 atoms, 180 k-points, 1,089-point k-mesh for the density of states, spin-polarised): 2.4 min on 16 vCPUs (AMD EPYC)."]}}